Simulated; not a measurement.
{"formula": "BaCu2S2", "space_group": "Pnma", "property": "surface energy and band edges", "of": {"face": "(2 1 0)", "termination": "S, with S at 0.45 Å and Ba at 0.63 Å beneath it as cut"}, "method": {"name": "r²SCAN on a slab, with HSE06 for the band edges that are marked so", "program": "dft", "known_error": "In our tests on ten faces, ionisation energies were on average 0.4 eV off in HSE06 and 0.8 in r²SCAN, and up to 1.1 and 1.7 too low (MgO), and seven faces' affinities 0.3 and 0.4 eV off on average, and up to 0.9 and 1.2; the surface energy is untested."}, "notes": ["The slab is bare and stoichiometric. A learned potential (PET-OMat) chose its cut and starting positions, from which r²SCAN relaxed it, with its middle held. A reconstruction may have been missed.", "The remaining notes are on the crystal's structure and ground state.", "A real form can lie above another if it is made at high pressure or temperature. DFT can also misrank two forms, as r²SCAN puts rutile above anatase, and hcp Co above bcc.", "r²SCAN puts Cu's and Ag's filled d levels too high, so such a compound's gap is typically 0.6 to 1.1 eV too narrow, and can close."], "structure": {"cell": {"a": 9.238, "b": 4.026, "c": 10.356}, "sites": [["Ba", "4c", 0.2394, 0.25, 0.1759], ["Cu", "4c", 0.0567, 0.25, 0.8858], ["Cu", "4c", 0.0828, 0.25, 0.4561], ["S", "4c", 0.3433, 0.25, 0.4586], ["S", "4c", 0.4814, 0.25, 0.8332]], "relaxed_in": "r²SCAN", "starting_structure": "a measured one from the Crystallography Open Database", "slab": {"atoms": 120, "thickness_A": 18.2, "surface_cell": {"a": 10.36, "b": 12.25, "gamma": 90.0}}}, "values": {"surface_energy_J_per_m2": 0.57, "ionisation_energy_eV": 4.17, "electron_affinity_eV": 2.84, "ionisation_energy_hse06_eV": 4.73, "electron_affinity_hse06_eV": 2.66, "gap_at_face_eV": 1.33, "tensile_surface_stress_averaged_over_directions_N_per_m": 0.2, "outer_atoms_move_out_from_slab_middle_A": {"S": 0.12}}, "ground_state": {"method": "r²SCAN", "program": "dft", "energy_above_hull_meV_per_atom": 9, "magnetic_order": "none"}, "notes_on_the_results": {"notes": ["The cut breaks 9.5 Ba–S (3.11 to 3.30 Å) and 9.5 Cu–S (2.34 to 2.55 Å) bonds per nm², besides 1.6 Cu–Cu (2.69 Å) contacts, for the two new faces together.", "Another cut of this face gives 0.52 J/m².", "The remaining notes are on the crystal's structure and ground state.", "The crystal lies 9 meV per atom above another structure of this formula, one from our own calculations in space group P2_1/c."]}, "run_times": {"this_property": ["The learned potential PET-OMat, first guess at the structure, which DFT may not use (20 atoms): 8 s on 4 vCPUs (AMD EPYC).", "The learned potential PET-OMat, screening and relaxations of candidate slabs, 3 runs (at most 128 atoms): from 55 s (1 face) to 8.8 min (13 faces) on 16 vCPUs (AMD EPYC), summing to 11 min.", "r²SCAN relaxation in a fixed cell, 2 runs (80 atoms, 4 k-points, cell with vacuum, 5 steps): 5 s each on one H100 GPU.", "r²SCAN relaxation in a fixed cell (20 atoms, 8 k-points, cell with vacuum, 5 steps): 41 s on 4 vCPUs (Intel Xeon 6975P-C).", "r²SCAN single point, 5 runs: from 19 s (20 atoms, 32 k-points) to 4.7 min (80 atoms, 4 k-points, cell with vacuum) on 4 vCPUs (Intel Xeon), summing to 8.3 min.", "r²SCAN relaxation in a fixed cell, 6 runs (cell with vacuum): from 15 s (20 atoms, 8 k-points, 5 steps) to 2.5 min (120 atoms, 4 k-points, 6 steps) on 16 vCPUs (AMD EPYC), summing to 7.2 min.", "r²SCAN single point, 7 runs (cell with vacuum): from 17 s (40 atoms, 15 k-points) to 70 s (120 atoms, 4 k-points) on 16 vCPUs (AMD EPYC), summing to 4.5 min.", "r²SCAN single point, 5 runs: from 16 s (20 atoms, 6 k-points, cell with vacuum) to 47 s (40 atoms, 8 k-points, cell with vacuum) on 4 vCPUs (AMD EPYC), summing to 2.3 min.", "r²SCAN single point with band energies, 4 runs (cell with vacuum): from 38 s (40 atoms, 15 k-points, bands at 21 k-points) to 4.2 min (120 atoms, 4 k-points, bands at 12 k-points) on 16 vCPUs (AMD EPYC), summing to 10 min.", "r²SCAN single point with band energies, 2 runs (20 atoms, bands at 1 k-point): 18 s (20 k-points) and 25 s (63 k-points) on 4 vCPUs (AMD EPYC).", "HSE06 single point with band energies (20 atoms, 63 k-points, bands at 2 k-points): 83 s on 16 vCPUs (AMD EPYC).", "HSE06 single point, 4 runs (cell with vacuum): from 24 s (20 atoms, 6 k-points) to 3.3 min (80 atoms, 2 k-points) on 16 vCPUs (AMD EPYC), summing to 8.4 min.", "Together these used 12 vCPU-hours and 10 s of an H100.", "These runs were for 5 cuts of its faces together."]}}